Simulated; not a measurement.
{"formula": "Sn2SeCl2", "space_group": "R-3m", "property": "orbital make-up of the electronic states", "method": {"name": "r²SCAN+rVV10, with Löwdin's projections of the states", "program": "our DFT code", "known_error": "In our tests on 61 crystals, our DFT code and VASP agreed within 0.05 eV on a centre and 1 point on a share nine times in ten, but another choice of orbitals often changes a share by 10 to 60% of itself, and typically moves a centre by 0.1 eV, or by 0.3 for an early metal's d and 0.7 for a metal's p."}, "notes": ["Our DFT code projects the states on free atoms' orbitals, made orthogonal by Löwdin's method, and our own script averages over energy, so counts and shares are approximate.", "A shell's centre is the mean energy of the middle 80% of its filled states, over all its element's atoms, and its marks are the means around their 10% and 90% points. Its count includes its share of the bonds, so a formally empty shell has one too.", "Energies are from the valence-band top, and states are counted down to −17 eV. A shell may have gaps between its marks, so its centre is a mean and needn't be a level. Weight in a distant band can pull a mark far out, and the centre too.", "The shares of the highest filled and the lowest empty state are means over any states that are degenerate with them. Those within 0.3 eV can differ, since a flatter band nearby can outweigh that state.", "The rest of the states lies in shells that aren't named, such as most elements' outer s, or in no orbital, as between the atoms.", "These states are calculated without spin–orbit coupling, which would split Se 4p and Sn 5p.", "The remaining notes are on the crystal's structure and ground state.", "The gap in r²SCAN+rVV10 is typically 20 to 30% too narrow, by our tests."], "structure": {"cell": {"a": 4.228, "c": 27.593}, "sites": [["Sn", "6c", 0, 0, 0.3973], ["Se", "3a", 0, 0, 0], ["Cl", "6c", 0, 0, 0.2158]], "relaxed_in": "r²SCAN+rVV10", "starting_structure": "a calculated one from the Alexandria database"}, "values": {"filled_shells": {"Sn 5s": {"electrons_per_atom": 1.9, "centre_eV": -5.43, "lower_mark_eV": -8.0, "upper_mark_eV": -0.5}, "Sn 5p": {"electrons_per_atom": 1.5, "centre_eV": null, "lower_mark_eV": null, "upper_mark_eV": -1.5}, "Se 4p": {"electrons_per_atom": 4.6, "centre_eV": -2.67, "lower_mark_eV": -6.1, "upper_mark_eV": -0.7}, "Cl 3p": {"electrons_per_atom": 5.4, "centre_eV": -3.43, "lower_mark_eV": -5.2, "upper_mark_eV": -1.6}}, "shares_within_0.3_eV_of_the_valence_band_top_percent": {"Sn 5s": 32, "Se 4p": 29, "Cl 3p": 27, "Sn 5p": 9, "the rest": 3}, "shares_within_0.3_eV_of_the_conduction_band_bottom_percent": {"Sn 5p": 76, "Se 4p": 2, "Cl 3p": 2, "Sn 5s": 1, "the rest": 19}, "shares_of_the_highest_filled_state_percent": {"Se 4p": 39, "Sn 5s": 28, "Sn 5p": 16, "Cl 3p": 13, "the rest": 4}, "shares_of_the_lowest_empty_state_percent": {"Sn 5p": 78, "the rest": 22}}, "ground_state": {"method": "r²SCAN+rVV10", "program": "our DFT code", "energy_above_hull_meV_per_atom": 97, "magnetic_order": "none"}, "notes_on_the_results": {"notes": ["Part of Sn 5p lies far down, among the s bands, which pull its lower mark down to −14.2 eV, and can pull its centre too, which comes out at −4.71 eV, so neither is given as a value."]}, "run_times": {"this_property": ["Our DFT code, r²SCAN+rVV10 single point with density of states (5 atoms, 7×7×7 k-mesh, 15×15×15 k-mesh for the density of states): 25 s on 16 vCPUs (Intel Xeon)."]}}